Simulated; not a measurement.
{"formula": "CaLaMn2O6", "space_group": "P2_1/m", "property": "Bader charges", "method": {"name": "r²SCAN+U (U = 1.7 eV on Mn), with Bader's analysis of the density", "program": "our DFT code", "known_error": "In our tests on over 100 crystals, our DFT code's and VASP's mean charges of an element differed by 0.01 e in the median, and by about 0.3 e at most, in perchlorates, where our DFT code's match a calculation with all the electrons."}, "notes": ["A Bader charge is not an oxidation state: in a salt it's usually smaller, and in an alloy it also counts how the atoms share the space.", "Our own script averages the atoms' charges, and gives any maximum of the density on a bond between two like atoms of a non-metal or metalloid to those atoms.", "Electrons between the atoms, as in an electride, count as an atom's unless the density has a maximum there.", "The remaining notes are on the crystal's structure and ground state.", "r²SCAN+U can choose the wrong magnetic order, or give one to a crystal that really has none."], "caution": "The crystal's structure or ground state is in some doubt; see the notes after the results.", "values": {"mean_charges_e": {"Ca": 1.62, "La": 2.16, "Mn": 1.9, "O": -1.26}, "mean_basin_volumes_Å3": {"Ca": 11.7, "La": 16.7, "Mn": 6.9, "O": 11.7}}, "structure": {"cell": {"a": 5.415, "b": 7.695, "c": 5.408, "beta": 90.02}, "sites": [["Ca", "2e", 0.0049, 0.25, 0.475], ["La", "2e", 0.4958, 0.25, 0.9798], ["Mn", "2a", 0, 0, 0], ["Mn", "2d", 0.5, 0, 0.5], ["O", "2e", 0.5661, 0.25, 0.4909], ["O", "2e", 0.947, 0.25, 0.0279], ["O", "4f", 0.2238, 0.0413, 0.7228], ["O", "4f", 0.2813, 0.0221, 0.2189]], "relaxed_in": "r²SCAN+U (U = 1.7 eV on Mn)", "starting_structure": "a calculated one from the Alexandria database"}, "ground_state": {"method": "r²SCAN+U", "program": "our DFT code", "energy_above_hull_meV_per_atom": 0, "magnetic_order": "ferromagnetic"}, "notes_on_the_results": {"notes": ["The remaining notes are on the crystal's structure and ground state.", "The crystal comes out as a metal with its U, which suits insulators: a U favours moments, and an order of charges or orbitals that would open a gap can be missed."]}, "run_times": {"this_property": ["Our DFT code, r²SCAN+U single point with Bader charges (20 atoms, 400 k-points, spin-polarised): 83 s on 16 vCPUs (AMD EPYC)."]}}